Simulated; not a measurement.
{"formula": "NiPdAgIn", "space_group": "F-43m", "property": "optical response and colour of a metal", "method": {"name": "r²SCAN", "program": "dft", "known_error": "In our tests on 21 metals, its reflectance near 633 nm missed the measured one by 4 percentage points in the median, but by 19 to 28 in copper, TiN and AuAl₂, and in an earlier test by 38 in VN."}, "notes": ["The spectrum is that of independent particles, without local fields or spin–orbit coupling. The free electrons' damping isn't calculated, but taken as 0.1 eV. The transitions between bands are smeared by 0.1 eV, and their lifetimes, which would smooth peaks and dips, are left out.", "A reflectance is a flat surface's at normal incidence, and the colour is that of its mirror reflection in daylight. They and ε are means over polarisations. The film is free-standing and has that mean ε, and the sunlight is AM1.5G. The sphere is far smaller than the wavelength, and a value for a range is a mean over photon energy.", "r²SCAN puts the filled d bands of Ag too high, so any transitions from them begin too low, in a true metal by some tenths of an eV.", "The lowest plasmon is taken as the first energy at which ε₁ rises through zero with an ε₂ under 2, or under 5 if that zero is sharp. The strongest peak of energy loss can lie far higher. Over 8 eV ε₁ often grazes zero, so the plasmon can be many eV wide, and another zero could have counted. Its energy hasn't been tested against measurement."], "values": {"unscreened_plasma_energy_of_free_electrons_eV": 6.56, "lowest_plasmon_eV": 10.82, "interband_onset_eV": null, "reflectance_percent": {"450 nm": 54, "550 nm": 61, "633 nm": 63, "650 nm": 63}, "permittivity_at_633_nm": {"ε1": -8.8, "ε2": 18}, "interband_ε2": {"0.5 eV": 26, "0.75 eV": 10, "1 eV": 14, "1.25 eV": 14, "1.5 eV": 13, "2 eV": 16, "3 eV": 7.6, "5 eV": 4.8}, "plasmonic_quality_−ε1/ε2_at_633_nm": 0.5, "colour_CIELAB": {"L*": 82, "a*": 0, "b*": 7, "C*": 7}, "sunlight_absorbed_by_an_opaque_piece_percent": 34, "daylight_through_a_10_nm_film_percent": 30, "absorption_of_a_small_sphere_in_water_um2_per_um3": {"400 to 700 nm": 24, "700 to 1350 nm": 6.5}, "mean_interband_ε2_from_800_to_2500_nm": 14}, "structure": {"cell": {"a": 6.29}, "sites": [["Ni", "4a", 0, 0, 0], ["Pd", "4b", 0.5, 0.5, 0.5], ["Ag", "4c", 0.25, 0.25, 0.25], ["In", "4d", 0.75, 0.75, 0.75]], "relaxed_in": "r²SCAN", "starting_structure": "a calculated one from the Open Quantum Materials Database"}, "ground_state": {"method": "r²SCAN", "program": "dft", "energy_above_hull_meV_per_atom": 128, "magnetic_order": "none"}, "notes_on_the_results": {"notes": ["The mean ε₁ first rises through zero at 4.80 eV, but with an ε₂ of 4.9 that is too damped to count as a plasmon. With such a loss a zero counts only if its width is under a fifth of its energy, and this one's width is 3.64 eV. The lowest zero that is sharp, or has little loss, is the plasmon at 10.82 eV.", "Up to 8 eV, the mean ε₂ of the transitions between bands has local peaks of 20 at 1.8 eV, 7.1 at 5.5 eV and 5.0 at 7.3 eV. It is already over 1 at 0.3 eV, the lowest energy that is looked at, so no onset is given. A clear window, in which it stays under 1 just above the plasmon, is looked for only where the plasmon lies under 5 eV.", "Between 0.5 and 5 eV, a small sphere of it in water absorbs with its most prominent peak at 4.53 eV, where its cross-section for each volume is 70 μm² per μm³ and ε is −0.65 + 5.4i. The sphere's plasmon needs ε₁ near −3.5 and a small ε₂."]}, "run_times": {"this_property": ["r²SCAN single point with independent-particle optics (4 atoms, 1,024 k-points, 66 bands, k·p interpolation between the k-points): 50 s on 4 vCPUs (Intel Xeon)."]}}